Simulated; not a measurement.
{"formula": "Sr2RhTaO6", "space_group": "I4/m", "property": "lattice thermal conductivity", "of": {"temperature_K": 300}, "method": {"name": "harmonic phonons by finite displacements in r²SCAN", "program": "Our DFT code for the forces and phonopy 4.13 for the interpolation, with our own scripts for the force constants and sums", "known_error": "In our tests of r²SCAN, 11 of 136 crystals with a measured structure had an imaginary mode, and in 7 crystals whose lowest mode was at 20i to 73i cm⁻¹, VASP's lay within 9 cm⁻¹ of it."}, "notes": ["The values leave out spin–orbit coupling.", "The remaining notes are on the crystal's structure and ground state.", "In our tests on compounds of Rh, Ir, Pd, Pt or Au with oxygen or a halogen, the gap in r²SCAN was typically 30 to 50% narrower than HSE06's, which may itself be too wide."], "caution": "Some of these results are doubtful; see the notes after them.", "values": {"conductivity_W_per_m_K": null}, "structure": {"cell": {"a": 5.593, "c": 8.001}, "sites": [["Sr", "4d", 0, 0.5, 0.25], ["Rh", "2a", 0, 0, 0], ["Ta", "2b", 0, 0, 0.5], ["O", "4e", 0, 0, 0.2534], ["O", "8h", 0.2157, 0.2913, 0]], "relaxed_in": "r²SCAN", "starting_structure": "a calculated one, made by putting other elements into a structure from the Materials Project or the Crystallography Open Database and relaxing it with the learned potential PET-OMat"}, "ground_state": {"method": "r²SCAN", "program": "our DFT code", "energy_above_hull_meV_per_atom": 0, "magnetic_order": "none"}, "notes_on_the_results": {"notes": ["No conductivity was calculated, since the Boltzmann equation needs every phonon to be real.", "There are imaginary modes at 2 of the 4 wavevectors that were calculated. The lowest calculated mode is 38i cm⁻¹ at Γ. It has 94% of its kinetic energy on O. O moves furthest. So the crystal would distort at 0 K, unless zero-point motion prevents it. Heat can make such a structure stable, which harmonic phonons can't show."]}, "run_times": {"this_property": ["Our DFT code, r²SCAN single point, 13 runs (10 atoms, 6×6×6 k-mesh): 13 to 36 s each on 4 vCPUs (AMD EPYC), summing to 6.9 min.", "Our DFT code, r²SCAN single point, 34 runs (20 atoms, 108 k-points): 13 to 21 s each on 16 vCPUs (AMD EPYC), summing to 9.5 min.", "Our DFT code, r²SCAN DFPT permittivity and Born charges with their ground state (10 atoms, 5×5×5 k-mesh, further k-points of its own for the field's response): 17 s on 16 vCPUs (AMD EPYC).", "phonopy, phonon spectrum and thermal properties from given force constants (10 atoms): 4 s on 4 vCPUs (Intel Xeon).", "phonopy, phonon density of states from given force constants (10 atoms): 3 s on 4 vCPUs (Intel Xeon).", "Together these used 3.1 vCPU-hours."]}}